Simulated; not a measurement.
{"material": "amorphous SiO₂/largely crystalline HfO₂ with an oxide layer of 75% Al and 25% La", "family": "dipole layers between amorphous silica and largely crystalline hafnia", "design": {"dopant": "Al", "codopant": "La", "share": 25}, "added_cations_1e14_per_cm2": {"Al": 5.44, "La": 1.81}, "method": "Learned potentials made this structure. NEP89 quenched the two films, and PET-MAD relaxed them, and then, with every mass set to 25 u, melted the middle of the stack at 5000 K, held it at 3200 K for 4.5 ps, cooled it to 1400 K in 9 ps and then to 100 K, and relaxed it. r²SCAN at 500 eV (PAW, Γ point, dipole correction) then relaxed it for up to 12 steps, towards 0.12 eV/Å. Atoms tagged 0 stayed where the potentials put them, and those tagged 2 moved as one body. The undoped stacks' and crystalline oxides' values were calculated beforehand in the DFT code, with the same PAW files. A threshold shift is the vacuum step of a blank, which is the same stack with a layer of HfO₂, less this stack's.", "check_against_measurements": "This method missed its check: for six elements, differences between mean shifts were 0.32 V off, where 0.25 was allowed and predicting no change gives 0.44. That supports a large change's direction, and not its size. The other quantities are unchecked. Measured with Al alone, in other stacks: +40 mV for each 10¹⁴/cm² (Suarez-Segovia et al., IEEE Electron Device Letters), and +0.12 V for 0.56 nm of its oxide (Zheng et al., IEEE Transactions on Electron Devices, 2022).", "limits": "There is no silicon channel, gate metal or fixed charge, and the layer was put at the interface by hand. The potentials have no explicit long-range electrostatics. PET-MAD's energies favour large dipoles more than r²SCAN's do, so it probably exaggerates differences between layers. The slab's free faces can set its gap. The melt's height is fixed by an assumed volume for each oxide, which the added thickness mostly repeats.", "note": "This is one small glass. Its step scatters from glass to glass by 0.6 to 1.2 V, depending on the layer, so only the mean of many is a prediction. A state's shares are as the DFT code divides it among the atoms, and another division would give other shares.", "zero_of_the_shifts": "The blank only adds HfO₂ to HfO₂, which should shift nothing, yet its vacuum step lies 0.26 ± 0.05 V from that of the stack with no layer, for an unknown cause. So the zero of these shifts is unsure by about that much, and those from the blank were mostly more negative than the measured ones. This layer's mean shift is negative from the blank and positive from the stack with no layer, so the calculation doesn't show which way it moves a threshold.", "threshold_shift_of_all_cells_V": {"mean": -0.22, "standard_error": 0.081, "cells": 126, "mean_from_the_stack_with_no_layer": 0.052}, "r2SCAN": {"vacuum_step_hafnia_less_silica_eV": -0.955, "slab_gap_eV": 4.56, "highest_filled_state_shares": {"O": 0.95, "Si": 0.0, "Hf": 0.04, "Al": 0.0, "La": 0.0}, "lowest_empty_state_shares": {"O": 0.4, "Si": 0.0, "Hf": 0.6, "Al": 0.0, "La": 0.0}, "threshold_shift_V": -0.459, "largest_force_left_eV_per_angstrom": 0.113, "dopants": {"Al": {"effective_coordination_number": 4.2, "oxygen_bond_angstrom": 1.792, "share_of_its_oxygens_on_Si": 0.36, "share_of_its_oxygens_on_Hf": 0.64}, "La": {"effective_coordination_number": 4.96, "oxygen_bond_angstrom": 2.388, "share_of_its_oxygens_on_Si": 0.09, "share_of_its_oxygens_on_Hf": 0.82}}, "Si_O_Si_bridges": 44, "oxygens_on_one_Si": 8, "O_O_bonds": 0}, "structure_from_the_learned_potentials": {"cell_angstrom": [10.5, 10.5, 29.0], "elements": "O O O O O Si Si O Si Si Si O Si Si O O O Si O Si Si O O Si Si Si O O O O O Si O O O O O O O O Si O O O Si O O O O O O O O Si O O O Si Si O Si Si Si O Si O Si O O O O O Hf O O O Hf O Hf O O O O O O O Hf O O O Hf Hf O O O O Hf O O O O O O Hf Hf O Hf O Hf O O Hf O O Hf Hf O O Hf O Hf O Hf O Hf O Hf O O Hf O Hf O O Hf O O O O O O O Hf Hf O O Al O O O O Al O O La Al O O Al La Al Al O O", "tags": "10101100000011110010110100110001001100111010000101011100101101001011011021122222121211221221222121211111111222211122211221121112221212122121121111111111111111111111", "positions_angstrom": [[9.419, 7.355, 10.545], [6.463, 9.793, 5.484], [8.466, 5.972, 12.606], [7.145, 3.904, 5.865], [10.064, 4.905, 15.035], [9.274, 0.814, 9.207], [5.062, 9.721, 6.322], [4.737, 3.018, 6.408], [2.286, 0.317, 6.402], [1.471, 7.931, 7.671], [6.609, 5.971, 8.757], [3.157, 4.156, 8.138], [2.119, 5.51, 12.023], [8.545, 6.061, 10.918], [1.117, 8.177, 9.304], [2.293, 7.07, 12.304], [5.326, 6.929, 8.383], [5.747, 4.28, 6.6], [4.193, 7.639, 14.074], [3.699, 2.698, 7.598], [10.474, 8.604, 10.406], [4.924, 3.356, 11.21], [3.79, 0.089, 5.766], [4.802, 4.206, 12.581], [8.681, 3.822, 6.433], [6.807, 9.943, 8.752], [9.724, 9.95, 9.922], [3.992, 8.815, 11.626], [4.597, 8.189, 6.213], [6.177, 4.528, 8.151], [0.676, 4.201, 8.777], [4.128, 2.177, 10.382], [8.748, 3.639, 8.053], [8.982, 10.395, 5.545], [0.643, 5.124, 12.455], [7.029, 6.094, 10.317], [1.889, 9.407, 7.114], [8.011, 6.479, 8.037], [9.758, 2.17, 9.965], [7.649, 0.804, 9.114], [2.163, 4.089, 9.43], [4.516, 2.015, 8.817], [3.266, 4.679, 12.855], [9.978, 0.842, 7.761], [9.97, 1.032, 6.146], [5.452, 10.163, 7.861], [8.366, 7.775, 5.722], [2.556, 2.717, 10.28], [2.732, 6.909, 7.419], [0.354, 9.016, 11.942], [0.962, 0.732, 5.538], [10.499, 10.175, 14.534], [4.482, 0.792, 11.116], [3.252, 8.19, 12.918], [9.45, 2.54, 5.786], [2.49, 1.681, 7.275], [6.579, 7.339, 18.235], [7.912, 9.303, 6.063], [5.233, 9.868, 11.483], [6.243, 9.439, 10.221], [9.066, 6.73, 6.777], [7.02, 5.972, 13.601], [4.341, 6.862, 7.073], [4.889, 5.607, 6.168], [0.538, 8.948, 13.562], [9.337, 5.275, 6.095], [9.734, 3.662, 9.321], [2.192, 9.22, 13.722], [0.046, 7.358, 7.107], [2.395, 5.315, 10.437], [9.194, 4.68, 10.439], [7.828, 9.237, 7.697], [9.642, 9.372, 21.976], [1.59, 6.056, 19.302], [5.148, 5.802, 16.106], [0.255, 0.622, 21.696], [6.974, 7.621, 23.067], [5.822, 2.372, 23.506], [4.383, 2.37, 21.986], [3.014, 9.363, 23.448], [9.418, 9.416, 19.887], [0.57, 5.872, 23.512], [3.831, 4.112, 17.835], [5.823, 5.875, 23.506], [9.494, 7.782, 17.852], [9.529, 2.294, 19.409], [6.975, 4.122, 23.072], [3.013, 5.866, 23.46], [5.522, 3.001, 16.348], [0.256, 4.12, 21.699], [9.64, 2.372, 21.979], [2.723, 7.699, 19.317], [2.977, 0.62, 21.501], [5.503, 4.12, 21.69], [3.014, 2.362, 23.465], [6.387, 4.348, 18.659], [9.641, 5.872, 21.975], [4.164, 2.304, 19.845], [0.571, 2.369, 23.516], [1.098, 3.973, 17.892], [7.021, 2.279, 19.625], [3.977, 0.588, 17.763], [2.68, 5.919, 15.788], [5.467, 2.385, 18.291], [3.721, 4.161, 15.752], [6.488, 0.649, 17.82], [0.206, 9.391, 18.271], [5.504, 7.618, 21.681], [4.386, 5.868, 21.985], [2.98, 7.608, 21.5], [8.262, 2.376, 23.444], [8.206, 7.694, 19.353], [6.918, 9.38, 19.518], [4.112, 5.918, 19.828], [1.723, 7.617, 23.085], [1.721, 4.117, 23.092], [8.23, 4.122, 21.487], [1.611, 9.414, 19.764], [5.259, 5.856, 18.114], [8.23, 0.626, 21.487], [6.971, 0.622, 23.069], [9.002, 5.841, 19.83], [2.745, 0.658, 19.418], [8.262, 9.372, 23.437], [2.492, 4.213, 19.375], [1.636, 2.337, 19.614], [8.009, 0.562, 19.276], [2.978, 4.11, 21.508], [0.572, 9.37, 23.513], [4.387, 9.368, 21.978], [6.929, 7.44, 14.135], [1.723, 0.618, 23.087], [9.118, 0.064, 17.561], [0.258, 7.622, 21.691], [8.273, 3.997, 19.262], [5.823, 9.372, 23.499], [8.262, 5.876, 23.439], [4.188, 9.356, 19.741], [8.233, 7.62, 21.484], [8.072, 2.4, 15.114], [8.844, 4.33, 17.407], [5.501, 0.622, 21.684], [8.979, 0.573, 15.612], [5.425, 9.364, 18.052], [1.272, 0.656, 17.801], [4.029, 7.589, 17.723], [4.082, 7.24, 15.819], [2.67, 2.535, 15.472], [5.09, 3.362, 13.944], [10.206, 2.201, 16.424], [7.507, 9.998, 15.137], [6.218, 9.012, 14.471], [5.089, 8.947, 15.963], [7.341, 4.805, 14.654], [2.581, 0.454, 15.781], [10.113, 5.881, 13.612], [5.888, 9.891, 12.942], [0.024, 7.519, 14.117], [0.423, 2.332, 18.128], [0.486, 6.062, 17.003], [9.251, 3.6, 15.865], [6.547, 3.278, 14.973], [5.826, 5.46, 12.608], [1.596, 8.218, 17.478]]}, "structure_after_r2SCAN": {"cell_angstrom": [10.5, 10.5, 29.0], "elements": "O O O O O Si Si O Si Si Si O Si Si O O O Si O Si Si O O Si Si Si O O O O O Si O O O O O O O O Si O O O Si O O O O O O O O Si O O O Si Si O Si Si Si O Si O Si O O O O O Hf O O O Hf O Hf O O O O O O O Hf O O O Hf Hf O O O O Hf O O O O O O Hf Hf O Hf O Hf O O Hf O O Hf Hf O O Hf O Hf O Hf O Hf O Hf O O Hf O Hf O O Hf O O O O O O O Hf Hf O O Al O O O O Al O O La Al O O Al La Al Al O O", "tags": "10101100000011110010110100110001001100111010000101011100101101001011011021122222121211221221222121211111111222211122211221121112221212122121121111111111111111111111", "positions_angstrom": [[9.466, 7.342, 10.463], [6.463, 9.793, 5.484], [8.564, 5.981, 12.522], [7.145, 3.904, 5.865], [10.243, 4.786, 14.819], [9.262, 0.81, 9.2], [5.062, 9.721, 6.322], [4.737, 3.018, 6.408], [2.286, 0.317, 6.402], [1.471, 7.931, 7.671], [6.609, 5.971, 8.757], [3.157, 4.156, 8.138], [2.214, 5.494, 11.918], [8.579, 6.07, 10.852], [1.149, 8.199, 9.284], [2.336, 7.059, 12.174], [5.326, 6.929, 8.383], [5.747, 4.28, 6.6], [4.303, 7.536, 13.876], [3.699, 2.698, 7.598], [10.489, 8.607, 10.358], [4.997, 3.409, 11.07], [3.79, 0.089, 5.766], [4.917, 4.24, 12.451], [8.681, 3.822, 6.433], [6.807, 9.943, 8.752], [9.691, 9.93, 9.892], [4.026, 8.819, 11.493], [4.597, 8.189, 6.213], [6.177, 4.528, 8.151], [0.676, 4.201, 8.777], [4.144, 2.203, 10.368], [8.748, 3.639, 8.053], [8.982, 10.395, 5.545], [0.734, 5.066, 12.276], [7.052, 6.13, 10.298], [1.889, 9.407, 7.114], [8.011, 6.479, 8.037], [9.766, 2.157, 9.962], [7.639, 0.821, 9.088], [2.169, 4.087, 9.414], [4.516, 2.015, 8.817], [3.378, 4.69, 12.75], [9.978, 0.842, 7.761], [9.97, 1.032, 6.146], [5.452, 10.163, 7.861], [8.366, 7.775, 5.722], [2.566, 2.732, 10.288], [2.732, 6.909, 7.419], [0.41, 9.018, 11.866], [0.962, 0.732, 5.538], [10.632, 10.078, 14.425], [4.491, 0.828, 11.118], [3.343, 8.134, 12.778], [9.45, 2.54, 5.786], [2.49, 1.681, 7.275], [6.786, 7.215, 17.962], [7.912, 9.303, 6.063], [5.242, 9.896, 11.431], [6.276, 9.449, 10.212], [9.066, 6.73, 6.777], [7.123, 5.967, 13.515], [4.341, 6.862, 7.073], [4.889, 5.607, 6.168], [0.651, 8.865, 13.464], [9.337, 5.275, 6.095], [9.74, 3.644, 9.312], [2.3, 9.143, 13.608], [0.046, 7.358, 7.107], [2.503, 5.344, 10.336], [9.176, 4.661, 10.407], [7.828, 9.237, 7.697], [9.863, 9.25, 21.694], [1.796, 5.939, 19.047], [5.307, 5.702, 15.83], [0.476, 0.501, 21.414], [7.195, 7.5, 22.785], [6.044, 2.25, 23.224], [4.604, 2.249, 21.704], [3.235, 9.242, 23.166], [9.628, 9.294, 19.612], [0.791, 5.751, 23.23], [4.049, 3.992, 17.586], [6.044, 5.754, 23.224], [9.687, 7.694, 17.567], [9.739, 2.184, 19.146], [7.196, 4.001, 22.79], [3.234, 5.745, 23.178], [5.702, 2.883, 16.106], [0.477, 3.999, 21.417], [9.861, 2.251, 21.696], [2.92, 7.585, 19.059], [3.198, 0.499, 21.219], [5.724, 3.999, 21.408], [3.235, 2.241, 23.183], [6.6, 4.245, 18.399], [9.862, 5.751, 21.693], [4.363, 2.186, 19.574], [0.792, 2.248, 23.234], [1.342, 3.845, 17.606], [7.227, 2.174, 19.38], [4.176, 0.463, 17.518], [2.83, 5.818, 15.589], [5.68, 2.292, 18.05], [3.873, 4.061, 15.526], [6.686, 0.549, 17.578], [0.412, 9.286, 17.998], [5.725, 7.497, 21.398], [4.607, 5.747, 21.703], [3.201, 7.487, 21.218], [8.483, 2.254, 23.162], [8.414, 7.573, 19.068], [7.127, 9.259, 19.248], [4.326, 5.795, 19.556], [1.944, 7.496, 22.803], [1.942, 3.996, 22.81], [8.452, 4.0, 21.205], [1.807, 9.298, 19.501], [5.465, 5.74, 17.842], [8.451, 0.505, 21.205], [7.192, 0.501, 22.787], [9.23, 5.729, 19.547], [2.935, 0.551, 19.157], [8.483, 9.251, 23.154], [2.7, 4.098, 19.112], [1.832, 2.227, 19.364], [8.208, 0.45, 19.025], [3.199, 3.988, 21.226], [0.793, 9.248, 23.231], [4.608, 9.247, 21.696], [7.051, 7.442, 14.019], [1.944, 0.497, 22.805], [9.31, -0.038, 17.324], [0.48, 7.501, 21.409], [8.474, 3.884, 19.01], [6.044, 9.25, 23.217], [8.484, 5.754, 23.157], [4.392, 9.234, 19.481], [8.454, 7.498, 21.202], [8.245, 2.345, 14.852], [9.037, 4.229, 17.163], [5.722, 0.501, 21.402], [9.124, 0.521, 15.411], [5.624, 9.26, 17.817], [1.469, 0.556, 17.545], [4.23, 7.462, 17.479], [4.204, 7.129, 15.608], [2.885, 2.416, 15.172], [5.257, 3.331, 13.744], [10.374, 2.102, 16.201], [7.633, 9.968, 14.966], [6.338, 9.001, 14.337], [5.186, 8.897, 15.747], [7.488, 4.773, 14.505], [2.821, 0.333, 15.534], [10.218, 5.808, 13.453], [5.878, 9.916, 12.89], [0.155, 7.425, 13.99], [0.632, 2.228, 17.876], [0.661, 5.958, 16.778], [9.438, 3.49, 15.638], [6.726, 3.226, 14.762], [5.929, 5.491, 12.508], [1.81, 8.112, 17.22]]}, "run_times": ["melt and quench of 2 cells with the learned potential PET-MAD, 64 runs (164 atoms): 3,128 to 5,920 s each on 4 vCPUs (AMD EPYC).", "r²SCAN relaxation, 128 runs (164 atoms): 128 to 1,549 s each on 16 vCPUs (AMD EPYC, Intel Xeon).", "HSE06 single point, 4 runs (164 atoms): 584 to 747 s each on 16 vCPUs (Intel Xeon)."]}